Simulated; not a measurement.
{"formula": "Ru5Rh", "space_group": "Amm2", "property": "Mössbauer parameters", "of": {"nucleus": "99Ru"}, "method": {"name": "r²SCAN", "program": "dft", "known_error": "In our tests its isomer shifts missed 11 measured ones by 0.06 mm/s on average, of a range of 1.9."}, "notes": ["The parameters are for atoms at rest. Velocities are for the γ ray of 89.4 keV. The coupling is eQVzz, for the excited level's tabulated quadrupole moment Q of +231 mb (Stone, IAEA, INDC(NDS)-0833, 2021). A site's number counts its element's sites in the structure's order.", "The isomer shift is against Ru metal, from the density at the nucleus by a straight line that is fitted to the measured shifts of 11 sites. Four of those are complex ions, which we calculated in salts of our own choice. We haven't compared this nucleus's calculated couplings with measured ones."], "values": {"sites": {"Ru1": {"isomer_shift_mm_per_s": -0.01, "quadrupole_coupling_mm_per_s": -0.08, "Vzz_1e21_V_per_m2": -1.09, "asymmetry": 0.06, "Vzz_axis": "along c"}, "Ru2": {"isomer_shift_mm_per_s": 0.01, "quadrupole_coupling_mm_per_s": 0.05, "Vzz_1e21_V_per_m2": 0.68, "asymmetry": 0.54, "Vzz_axis": "along c"}, "Ru3": {"isomer_shift_mm_per_s": 0.05, "quadrupole_coupling_mm_per_s": -0.05, "Vzz_1e21_V_per_m2": -0.63, "asymmetry": 0.4, "Vzz_axis": "along a"}, "Ru4": {"isomer_shift_mm_per_s": 0.01, "quadrupole_coupling_mm_per_s": -0.09, "Vzz_1e21_V_per_m2": -1.19, "asymmetry": 0.15, "Vzz_axis": "along a"}, "Ru5": {"isomer_shift_mm_per_s": 0.03, "quadrupole_coupling_mm_per_s": -0.1, "Vzz_1e21_V_per_m2": -1.31, "asymmetry": 0.71, "Vzz_axis": "along a"}}, "mean_isomer_shift_mm_per_s": 0.02}, "structure": {"cell": {"a": 4.272, "b": 2.702, "c": 14.051}, "sites": [["Ru", "2a", 0, 0, 0], ["Ru", "2a", 0, 0, 0.3321], ["Ru", "2a", 0, 0, 0.6664], ["Ru", "2b", 0.5, 0, 0.112], ["Ru", "2b", 0.5, 0, 0.775], ["Rh", "2b", 0.5, 0, 0.4442]], "relaxed_in": "r²SCAN", "starting_structure": "a calculated one from the Alexandria database"}, "ground_state": {"method": "r²SCAN", "program": "dft", "energy_above_hull_meV_per_atom": 0, "magnetic_order": "none"}, "notes_on_the_results": {"notes": ["At Ru1, a coarser mesh of k-points changes the quadrupole coupling by 0.01 mm/s.", "At Ru2, a coarser mesh of k-points changes the quadrupole coupling by 0.01 mm/s.", "By Löwdin's projections, Ru1's d orbitals hold 7.19 electrons, and dxy + dx²−y² − (dxz + dyz)/2 − dz² is −0.04, with z along the axis of Vzz; Ru4's d orbitals hold 7.17 electrons, and dxy + dx²−y² − (dxz + dyz)/2 − dz² is +0.02, with z along the axis of Vzz; Ru5's d orbitals hold 7.17 electrons, and dxy + dx²−y² − (dxz + dyz)/2 − dz² is +0.02, with z along the axis of Vzz. These counts move charge from anions to cations, so they compare only between sites with like neighbours, and to about 0.03 electron. A positive imbalance makes Vzz more positive, but uneven p orbitals, which aren't counted, often outweigh it."]}, "run_times": {"this_property": ["r²SCAN single point with electric field gradients (6 atoms, 4,680 k-points): 56 s on 16 vCPUs (Intel Xeon).", "r²SCAN single point with electric field gradients (6 atoms, 2,250 k-points): 87 s on 4 vCPUs (Intel Xeon).", "r²SCAN single point (6 atoms, 1,080 k-points): 80 s on 4 vCPUs (Intel Xeon).", "Together these used 26 vCPU-minutes."]}}